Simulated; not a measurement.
{"material": "ZrO2 with Sr on 3.12% of the cation sites and compensating vacancies on 1.56% of the O sites, as a (001) film at +3% biaxial strain", "wanted": "its permittivity, stiffness and piezoelectric constants", "series": ["Fluorite oxides with 1 Sr on cation sites and 1 anion vacancy, in a cell of 32 formula units, as a (001) film at +3% strain: the host changes", "ZrO2 with 1 Sr on cation sites and 1 anion vacancy, in a cell of 32 formula units, as a (001) film: the strain changes", "ZrO2 with 1 X on cation sites and 1 anion vacancy, in a cell of 32 formula units, as a (001) film at +3% strain: the element X changes"], "method": "Plane-wave PAW DFT in our DFT code, at 0 K, in a neutral periodic cell of 32 formula units, Zr31SrO63, with a smooth cutoff centred at 570 eV (510 in HSE06). Structures were searched with the learned potential PET-MAD, and relaxed on the forces of r²SCAN+rVV10. The cations are in one fixed quasi-random arrangement. Vacancies and guest anions are on the lowest sites that a search of each stress-free phase found. The search for the tetragonal phase leans against forms in which Hf and Zr lose their eighth bond, so such a form can lie lower. The film is a bulk cell with no surfaces, whose plane is held at this strain from the same composition's stress-free polar phase (positive is tensile). It can stretch and shear out of that plane. The other phases are clamped to that plane, each in the lowest of the orientations that fit it best. One that wasn't found may last in an orientation that fits less well. Values in r²SCAN, PBEsol and LDA are each relaxed again in that functional, on its own lattice. Gaps are between the last filled and the first empty level on four k-points that include Γ, after a search for lower electronic states, and HSE06's are on the r²SCAN+rVV10 structures. Optical permittivities and Born charges are by perturbation theory, on k-points that our DFT code refines. The ions' harmonic response, the stiffness and the Berry phases are by finite differences on the k-point (¼, ¼, ¼).", "definitions": "Permittivities are relative and at fixed strain, stiffnesses are at fixed field, and piezoelectric constants are the proper ones. All are those of one domain, with no part from moving walls, hopping defects or a change of phase. Axes 1, 2 and 3 are x, y and z, which lie along or near each cell's a, b and c. In the polar phase a is the long axis, and c points along the polarisation as counted from the fluorite structure. The tetragonal phase has a cell like the fluorite's, and its fourfold axis is that of its largest shift, which is usually a. d33f is along the normal of the film, with the plane across it clamped. A mean is a third of the trace. Stiffnesses are the slopes of the stress in the strained state, and C13 is that of σ3. The effective polar frequency is that at which one vibration with all the Born charges' strength would give the ions' part of the permittivity. The shifts are means along axis 3, for a field or a strain along it, and linearity is tested only there. Coordinations are Hoppe's effective ones.", "known_errors": ["Mean errors of r²SCAN+rVV10 against measurements at room temperature, with marks that were set beforehand: monoclinic and polar fluorites' static permittivity, 17% on 4 values (mark 25%); bulk yttria-stabilised zirconia's static permittivity, 21% on 4 values (mark 20%) and 44% on 1 change with doping, which misses; doped tetragonal and cubic films' static permittivity, 41% on 6 values (mark 25%), which misses; yttria-stabilised zirconia's optical permittivity, 9% on 1 value (mark 10%).", "For HfO2 and its alloys alone, the sizes were off by these amounts: static permittivity −31 to +145% (8 values).", "For ZrO2 and its alloys alone, the sizes were off by these amounts: static permittivity −11 to +27% (6 values); optical permittivity +9% (1 value).", "Laboratories differ by up to about half on these permittivities. Stiffnesses, piezoelectric constants, strained films and uncompensated vacancies weren't checked against measurements.", "Against denser k-meshes, in one or two doped cells, the semilocal permittivities, stiffnesses and e33 moved by 0.2% at most, and the shears' e by under 2%, but the one k-point splits tetragonal HfO2's two equal principal values by up to 6%.", "In 16 polar cells VASP, along our DFT code's patterns of shifts, differed on average by 2.9% in the ions' part of ε33, 3.7% in e33 and 0.6% in C33.", "In 3 doped hafnias, the standard deviation between two or three quasi-random arrangements was 0 to 2% in the monoclinic phase's mean static permittivity, 1 to 5% in the polar one's, 18 to 39% in the tetragonal one's and 7 to 43% in e33.", "In 5 doped zirconias, the standard deviation between two or three quasi-random arrangements was 0 to 1% in the monoclinic phase's mean static permittivity, 1 to 10% in the polar one's, 2 to 7% in the tetragonal one's and 3 to 32% in e33."], "doubts": ["Some of these results are doubtful; see the notes after them."], "phases": {"polar orthorhombic (Pca2₁)": {"mean_static_permittivity": {"r²SCAN+rVV10": 29.7, "PBEsol": 31.5, "LDA": 28.6}, "static_permittivity_normal_to_the_film": {"r²SCAN+rVV10": 31.9, "PBEsol": 33.3, "LDA": 29.8}, "static_permittivity_11_22_33": {"r²SCAN+rVV10": [22.8, 34.4, 31.9], "PBEsol": [24.3, 37.0, 33.3], "LDA": [23.5, 32.4, 29.8]}, "mean_optical_permittivity": {"r²SCAN+rVV10": 4.96, "PBEsol": 5.42, "LDA": 5.42}, "e33_C_per_m2": {"r²SCAN+rVV10": -2.52, "PBEsol": -2.48, "LDA": -2.53}, "e31_C_per_m2": {"r²SCAN+rVV10": -3.9, "PBEsol": -3.89, "LDA": -2.91}, "e32_C_per_m2": {"r²SCAN+rVV10": -2.69, "PBEsol": -2.69, "LDA": -2.33}, "e15_C_per_m2": {"r²SCAN+rVV10": -0.74, "PBEsol": -0.77, "LDA": -0.6}, "e24_C_per_m2": {"r²SCAN+rVV10": 0.35, "PBEsol": 0.39, "LDA": 0.46}, "d33f_pm_per_V": {"r²SCAN+rVV10": -8.78, "PBEsol": -9.33, "LDA": -8.32}, "C11_C22_C33_GPa": {"r²SCAN+rVV10": [145, 313, 312], "PBEsol": [142, 301, 301], "LDA": [229, 329, 311]}, "C23_C13_C12_GPa": {"r²SCAN+rVV10": [92, 42, 20], "PBEsol": [90, 43, 21], "LDA": [100, 74, 59]}, "C44_C55_C66_GPa": {"r²SCAN+rVV10": [73, 41, 76], "PBEsol": [68, 35, 72], "LDA": [75, 59, 87]}, "gap_eV": {"r²SCAN+rVV10": 3.83, "PBEsol": 3.43, "LDA": 3.31, "HSE06": 4.95}, "lattice_constants_A": {"r²SCAN+rVV10": [5.44, 5.218, 5.024], "PBEsol": [5.425, 5.207, 5.009], "LDA": [5.379, 5.172, 4.958]}, "no_value": {"r²SCAN": "It relaxed to a structure nearer to the monoclinic phase. It ended 0.11 Å rms from the pure monoclinic phase, with 0 atoms over 0.7 Å from its sites, and 14% of the way to the tetragonal phase."}, "what_explains_them_in_r²SCAN+rVV10": {"angles_deg": [90.1, 89.6, 90.0], "volume_per_cation_site_A3": 35.65, "density_g_per_cm3": 5.711, "by_element": {"Sr": {"coordination": 6.4, "bond_A": 2.477, "bader_charge_e": 1.6, "mean_born_charge_e": 2.62, "shift_against_O_pm_per_MV_per_cm": 1.09, "shift_against_O_pm_per_percent_of_strain": -3.14}, "Zr": {"coordination": 6.3, "bond_A": 2.151, "bader_charge_e": 2.69, "mean_born_charge_e": 5.34, "shift_against_O_pm_per_MV_per_cm": 1.22, "shift_against_O_pm_per_percent_of_strain": -1.69}, "O": {"coordination": 3.2, "bond_A": 2.154, "bader_charge_e": -1.35, "mean_born_charge_e": -2.67}}, "mean_stress_in_the_plane_GPa": 10.2, "anions'_mean_polar_shift_A": 0.232, "vacancies'_and_guest_anions'_sites": [{"what": "anion vacancy", "bonded_sites": ["Sr", "Zr", "Zr"], "nearest_dopant_A": 2.1}], "effective_polar_frequency_per_cm": 267, "ions'_part_of_the_permittivity_33": {"linear": 27.0, "between fields of ±1 MV/cm": 27.1}, "with_the_ions_clamped": {"e33_C_per_m2": 0.53, "C33_GPa": 385}, "ions'_part_of_e33_C_per_m2": {"linear": -3.05, "between strains of ±0.5%": -3.05}}}, "tetragonal (P4₂/nmc)": {"not_found": "It relaxed to a structure nearer to the monoclinic phase. It ended 0.11 Å rms from the pure monoclinic phase, with 0 atoms over 0.7 Å from its sites, and 13% of the way to the tetragonal phase."}, "monoclinic (P2₁/c)": {"orientation": "It has its long axis (when stress-free) in the film's plane and its twofold axis in the film's plane.", "mean_static_permittivity": {"r²SCAN+rVV10": 20.2, "r²SCAN": 20.8, "PBEsol": 21.1, "LDA": 19.8}, "static_permittivity_normal_to_the_film": {"r²SCAN+rVV10": 22.1, "r²SCAN": 22.5, "PBEsol": 23.1, "LDA": 21.7}, "static_permittivity's_principal_values": {"r²SCAN+rVV10": [17.2, 21.3, 22.2], "r²SCAN": [17.8, 22.0, 22.6], "PBEsol": [18.1, 22.2, 23.1], "LDA": [16.9, 20.7, 21.8]}, "mean_optical_permittivity": {"r²SCAN+rVV10": 4.8, "r²SCAN": 4.77, "PBEsol": 5.21, "LDA": 5.2}, "gap_eV": {"r²SCAN+rVV10": 4.16, "r²SCAN": 4.21, "PBEsol": 3.67, "LDA": 3.64, "HSE06": 5.24}, "lattice_constants_A": {"r²SCAN+rVV10": [5.44, 5.218, 5.128], "r²SCAN": [5.456, 5.23, 5.142], "PBEsol": [5.425, 5.207, 5.121], "LDA": [5.379, 5.172, 5.082]}, "what_explains_them_in_r²SCAN+rVV10": {"angles_deg": [90.2, 99.4, 90.0], "volume_per_cation_site_A3": 35.89, "density_g_per_cm3": 5.672, "by_element": {"Sr": {"coordination": 5.7, "bond_A": 2.402, "bader_charge_e": 1.6, "mean_born_charge_e": 2.67, "shift_against_O_pm_per_MV_per_cm": 0.98}, "Zr": {"coordination": 6.5, "bond_A": 2.143, "bader_charge_e": 2.68, "mean_born_charge_e": 5.26, "shift_against_O_pm_per_MV_per_cm": 0.67}, "O": {"coordination": 3.4, "bond_A": 2.148, "bader_charge_e": -1.34, "mean_born_charge_e": -2.63}}, "mean_stress_in_the_plane_GPa": 3.3, "vacancies'_and_guest_anions'_sites": [{"what": "anion vacancy", "bonded_sites": ["Sr", "Zr", "Zr"], "nearest_dopant_A": 2.1}], "effective_polar_frequency_per_cm": 334, "ions'_part_of_the_permittivity_33": {"linear": 17.2, "between fields of ±1 MV/cm": 17.2}}}}, "changes": {"from": "ZrO2 with Sr on 3.12% of the cation sites and compensating vacancies on 1.56% of the O sites, as a (001) film at 0% biaxial strain", "the polar phase's static permittivity normal to the film": {"r²SCAN+rVV10": 4.3, "PBEsol": 4.9, "LDA": 3.0, "methods_agree_on_the_sign": "yes"}, "the polar phase's e33, in C/m²": {"r²SCAN+rVV10": -0.92, "PBEsol": -0.99, "LDA": -0.78, "methods_agree_on_the_sign": "yes"}, "the polar phase's d33 with its plane clamped, in pm/V": {"r²SCAN+rVV10": -4.31, "PBEsol": -5.06, "LDA": -3.44, "methods_agree_on_the_sign": "yes"}}, "r²SCAN+rVV10_structure_of_the_polar_phase": {"cell_A": [[10.88, 0.0, 0.0], [0.0, 10.436, 0.0], [0.062, -0.013, 10.048]], "fractional_positions": {"Sr": "0.9981 0.0053 0.0038", "Zr": "0.9848 0.9931 0.4973; 0.0137 0.7600 0.7527; 0.0127 0.7540 0.2458; 0.9812 0.4924 0.9929; 0.9810 0.5009 0.5039; 0.0137 0.2588 0.7466; 0.0087 0.2696 0.2709; 0.7681 0.9932 0.7497; 0.7629 0.9920 0.2489; 0.7391 0.7597 0.0027; 0.7348 0.7585 0.4992; 0.7616 0.4929 0.7505; 0.7636 0.4935 0.2478; 0.7303 0.2531 0.9965; 0.7298 0.2525 0.4986; 0.4856 0.9898 0.0008; 0.4833 0.9911 0.5017; 0.5176 0.7569 0.7517; 0.5141 0.7558 0.2515; 0.4892 0.4969 0.9986; 0.4855 0.4944 0.4975; 0.5134 0.2561 0.7490; 0.5125 0.2551 0.2508; 0.2628 0.9862 0.7559; 0.2634 0.9880 0.2551; 0.2375 0.7510 0.9975; 0.2316 0.7542 0.4986; 0.2658 0.4950 0.7457; 0.2637 0.4889 0.2482; 0.2534 0.2589 0.9894; 0.2366 0.2522 0.4997", "O": "0.8571 0.8553 0.8698; 0.8943 0.8629 0.6247; 0.8559 0.8657 0.3797; 0.8792 0.8422 0.1321; 0.9295 0.5935 0.8240; 0.8165 0.5972 0.5767; 0.9277 0.5943 0.3283; 0.8153 0.5880 0.0732; 0.8541 0.3622 0.8773; 0.8932 0.3662 0.6271; 0.8575 0.3592 0.3774; 0.9012 0.3584 0.1275; 0.9178 0.1063 0.8055; 0.8145 0.0915 0.5638; 0.9348 0.0931 0.3130; 0.8066 0.1017 0.0820; 0.6095 0.8901 0.8775; 0.6423 0.8870 0.6264; 0.6054 0.8868 0.3773; 0.6388 0.8901 0.1267; 0.6789 0.6531 0.8275; 0.5674 0.6543 0.5758; 0.6798 0.6534 0.3258; 0.5688 0.6556 0.0780; 0.6059 0.3890 0.8741; 0.6427 0.3862 0.6256; 0.6064 0.3877 0.3753; 0.6446 0.3853 0.1262; 0.6722 0.1525 0.8252; 0.5655 0.1528 0.5766; 0.6754 0.1533 0.3265; 0.5583 0.1549 0.0760; 0.3641 0.8587 0.8794; 0.3919 0.8631 0.6306; 0.3575 0.8576 0.3799; 0.3950 0.8624 0.1295; 0.4302 0.5975 0.8274; 0.3188 0.5956 0.5752; 0.4287 0.5912 0.3229; 0.3171 0.5871 0.0748; 0.3632 0.3634 0.8684; 0.3952 0.3614 0.6205; 0.3556 0.3576 0.3710; 0.3972 0.3610 0.1206; 0.4196 0.1014 0.8355; 0.3158 0.0954 0.5827; 0.4260 0.0937 0.3295; 0.3003 0.0914 0.0805; 0.1243 0.8745 0.8694; 0.1406 0.8913 0.6222; 0.1053 0.8844 0.3751; 0.1510 0.8706 0.1333; 0.1780 0.6453 0.8281; 0.0685 0.6551 0.5800; 0.1804 0.6485 0.3296; 0.0707 0.6411 0.0806; 0.1106 0.3837 0.8824; 0.1474 0.3836 0.6295; 0.1074 0.3951 0.3824; 0.1477 0.3478 0.1343; 0.1669 0.1438 0.8447; 0.0659 0.1587 0.5712; 0.1737 0.1502 0.3270"}}, "notes_on_the_results": {"doubts": ["The polar phase's softest strain has a modulus of 35 GPa in r²SCAN+rVV10, 30 GPa in PBEsol and 53 GPa in LDA, so the constants d that involve it are uncertain."]}, "run_times": ["one phase's search with PET-MAD, and its r²SCAN+rVV10 relaxations in our DFT code, 3 runs (95 atoms): 446 to 555 s each on 4 vCPUs (AMD EPYC).", "one phase's search with PET-MAD, and its r²SCAN+rVV10 relaxations in our DFT code, 3 runs (95 atoms): 570 to 1,305 s each on 8 vCPUs (AMD EPYC, Intel Xeon).", "one phase's r²SCAN+rVV10 relaxations in our DFT code as a clamped film, with starts and steps from PET-MAD, 3 runs (95 atoms): 191 to 339 s each on 8 vCPUs (AMD EPYC, Intel Xeon).", "r²SCAN+rVV10 relaxations and responses to fields and strains, for 2 phases, in our DFT code (95 atoms): 5,124 s on 16 vCPUs (Intel Xeon).", "the phases relaxed again in r²SCAN, in our DFT code, with steps from PET-MAD (95 atoms): 200 s on 8 vCPUs (AMD EPYC).", "r²SCAN relaxations and responses to fields and strains, for 1 phase, in our DFT code (95 atoms): 791 s on 16 vCPUs (Intel Xeon).", "the phases relaxed again in PBEsol, in our DFT code, with steps from PET-MAD (95 atoms): 287 s on 8 vCPUs (Intel Xeon).", "PBEsol relaxations and responses to fields and strains, for 2 phases, in our DFT code (95 atoms): 1,389 s on 16 vCPUs (Intel Xeon).", "the phases relaxed again in LDA, in our DFT code, with steps from PET-MAD (95 atoms): 297 s on 8 vCPUs (Intel Xeon).", "LDA relaxations and responses to fields and strains, for 2 phases, in our DFT code (95 atoms): 901 s on 16 vCPUs (Intel Xeon 6975P-C).", "HSE06 single points in our DFT code, with a search for lower electronic states (95 atoms): 731 s on 16 vCPUs (Intel Xeon)."]}